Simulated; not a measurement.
{"formula": "Na2ZrGeO5", "space_group": "P2_1/c", "property": "Bader charges", "method": {"name": "r²SCAN, with Bader's analysis of the density", "program": "our DFT code", "known_error": "In our tests on over 100 crystals, our DFT code's and VASP's mean charges of an element differed by 0.01 e in the median, and by about 0.3 e at most, in perchlorates, where our DFT code's match a calculation with all the electrons."}, "notes": ["A Bader charge is not an oxidation state: in a salt it's usually smaller, and in an alloy it also counts how the atoms share the space.", "Our own script averages the atoms' charges, and gives any maximum of the density on a bond between two like atoms of a non-metal or metalloid to those atoms.", "The remaining notes are on the crystal's structure and ground state.", "The gap in r²SCAN is typically 20 to 30% too narrow, by our tests."], "values": {"mean_charges_e": {"Na": 0.88, "Zr": 2.7, "Ge": 2.45, "O": -1.38}, "mean_basin_volumes_Å3": {"Na": 8.8, "Zr": 10.1, "Ge": 8.1, "O": 16.6}}, "structure": {"cell": {"a": 14.186, "b": 5.548, "c": 13.877, "beta": 119.51}, "sites": [["Na", "4e", 0.0769, 0.269, 0.4267], ["Na", "4e", 0.179, 0.7313, 0.3499], ["Na", "4e", 0.3221, 0.2554, 0.1717], ["Na", "4e", 0.4223, 0.731, 0.3524], ["Zr", "4e", 0.0624, 0.2323, 0.1934], ["Zr", "4e", 0.4362, 0.7366, 0.6316], ["Ge", "4e", 0.1583, 0.7125, 0.0922], ["Ge", "4e", 0.3399, 0.22, 0.4328], ["O", "4e", 0.0023, 0.5241, 0.2307], ["O", "4e", 0.0904, 0.6902, 0.4543], ["O", "4e", 0.1213, 0.6026, 0.6693], ["O", "4e", 0.1301, 0.0943, 0.6011], ["O", "4e", 0.2023, 0.2169, 0.847], ["O", "4e", 0.2988, 0.7714, 0.6492], ["O", "4e", 0.3588, 0.5887, 0.9685], ["O", "4e", 0.3826, 0.0989, 0.0492], ["O", "4e", 0.4127, 0.201, 0.8659], ["O", "4e", 0.496, 0.0329, 0.7266]], "relaxed_in": "r²SCAN", "starting_structure": "a measured one from the Crystallography Open Database"}, "ground_state": {"method": "r²SCAN", "program": "our DFT code", "energy_above_hull_meV_per_atom": 5, "magnetic_order": "none"}, "run_times": {"this_property": ["Our DFT code, r²SCAN single point with Bader charges (72 atoms, 40 k-points): 82 s on 16 vCPUs (Intel Xeon)."]}}